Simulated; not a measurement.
{"conductor": "NbP (TaAs type)", "space_group": "I4_1md (109)", "shape": "a free-standing wire along [100]", "atoms_in_the_bare_cut's_repeat": "Nb12P12", "nominal_diameter_nm_at_r²SCAN's_lattice": 1.21, "series": ["The wires of NbP (TaAs type) along [100]", "Conductors' bare wires of about 1.25 nm in diameter"], "about": "The ballistic conductance counts the channels that are open along the current, with the atoms at rest. It's the most that this perfect periodic structure could pass, with ideal contacts, and isn't a resistivity: a real line conducts far less once it's longer than a mean free path, and roughness can scatter its surface's states most.", "method": "Plane-wave PAW DFT in VASP, in r²SCAN, PBEsol and RPBE, at 450 eV, with the datasets P and Nb_pv, about 11 Å of vacuum and no dipole correction. The structure is r²SCAN's, and in PBEsol and RPBE it's scaled evenly to that method's own bulk volume, without being relaxed again. The self-consistent run, which gives the work function, has a Gaussian smearing of 0.06 eV, and k-points that span 60 Å or more. In its fixed potential we took the bands and their slopes at 72 k-points in r²SCAN, on a mesh that is 3 times as fine near the Fermi level. Our own script then continued each level linearly across its cell of that mesh, found the chemical potential at 300 K, and averaged the number of open channels over the electrons' energies. The bulk's values are calculated likewise, along the same direction, with our tests' finer mesh and shorter step, which may still leave them a few per cent too high. The nominal diameter and cross-section are those of a cylinder that holds the conductor's atoms at the bulk's mean volume for an atom. The excess energy is at 0 K, over as much of the bulk crystal as its atoms make. 1 fΩ m² is 10⁻¹⁵ Ω m², and one quantum is 77.5 µS.", "structure_found_by": "Of the round cuts of about this diameter through the crystal, we took the one that breaks the fewest bonds for its girth and keeps near the formula, by a count of bonds and not by DFT. It keeps r²SCAN's bulk lattice along its axis, in the shortest repeat. PBEsol relaxed all its atoms, both as cut and from a shaken start with no symmetry. The shaken one ended no lower, to within 8 meV, so r²SCAN then relaxed the other. Longer repeats and other packings weren't searched, so it needn't be the lowest form, and a real wire might reconstruct or break up. r²SCAN's relaxation has 0.1 eV of smearing, and k-points that span 40 Å or more. With those it also tried a start with parallel moments and one with mixed signs. The cell is 0.136 eV lower with moments, so it was relaxed again with them. r²SCAN's final run at that structure had a largest moment of 0.86 μB and a conductance along [100] of 0.399 per fΩ m². Another start ended in a different state, 13.0 meV higher, with a largest moment of 1.15 μB. We then relaxed the wire once more from that start, with k-points that span 150 Å and the final run's smearing, and with each stage taking the last one's density. On those k-points it ended 27 meV below the earlier structure, which wasn't relaxed again, and on the final run's it lay 27 meV below the first state. The results are all at this last structure, where the other methods start from its moments, and take a start from larger ones only if it ends over 3 meV lower. Another magnetic order may be lower still.", "tests": "Our sums gave free electrons' exact conductance within 1% in one, two and three dimensions, but they can miscount at a node or a small gap, usually upwards, unless the mesh there is very fine. Several metals' bulk conductances are within about 1% of those that a second code, our DFT code, gave by another method, and CoSi's and CuAl2's within 3%. A finer mesh moved most tested bulks' by at most about 1%. In six wires, of Cu, Ru, Mo, NiAl, CoSi and NbAs, a cutoff of 600 eV, 5 Å more vacuum or denser k-points in the self-consistent run moved r²SCAN's conductance by at most 1.3%, its excess energy by 0.2% and its work function by 0.09 eV (2%). Two other settings matter more. ", "lab_check": "The conductance hasn't been checked against measurements. The work functions missed our check, on 24 clean faces of ten elements, in films of 1.5 nm or more, against Derry, Kern and Worth's recommended values (as arXiv:1902.07811 quotes them). On average r²SCAN's were 0.28 eV (5.9%) off, PBEsol's 0.20 eV (4.2%) and RPBE's 0.41 eV (8.7%), mostly too low, where our mark was 5%. Their changes between faces were 38 to 43% off, against a mark of 35%, though about 89% had the right sign.", "doubts": ["Some of these results are doubtful; see the notes after them."], "results": {"r²SCAN": {"ballistic_conductance_along": {"[100]": {"in_quanta_of_2e2_over_h": 5.0, "per_area_of_the_cross_section_per_fOhm_m2": 0.336, "the_bulk's_per_fOhm_m2": 0.0568, "over_the_bulk's": 5.92, "quanta_with_the_chemical_potential_shifted_by_eV": {"-0.2": 4.82, "-0.1": 5.22, "+0.1": 5.52, "+0.2": 5.79}, "percent_in_the_up_spin": 41, "conductivity_over_the_bulk's_if_all_states_had_one_lifetime": 3.4}}, "density_of_states_at_the_chemical_potential_per_eV_and_atom_of_the_conductor": 0.364, "the_bulk's_density_of_states": 0.0444, "work_function_eV": 4.3, "excess_energy_eV_per_atom": 0.794, "excess_energy_per_nominal_surface_J_m2": 2.39, "moments_in_the_atoms'_spheres_muB": {"least": -0.8, "most": 1.15, "sum": 0.07}}, "PBEsol": {"lengths_scaled_by": 0.9912, "ballistic_conductance_along": {"[100]": {"in_quanta_of_2e2_over_h": 5.54, "per_area_of_the_cross_section_per_fOhm_m2": 0.379, "the_bulk's_per_fOhm_m2": 0.0604, "over_the_bulk's": 6.27, "quanta_with_the_chemical_potential_shifted_by_eV": {"-0.2": 5.27, "-0.1": 5.29, "+0.1": 7.48, "+0.2": 7.65}, "percent_in_the_up_spin": 59, "conductivity_over_the_bulk's_if_all_states_had_one_lifetime": 2.76}}, "density_of_states_at_the_chemical_potential_per_eV_and_atom_of_the_conductor": 0.62, "the_bulk's_density_of_states": 0.0478, "work_function_eV": 4.21, "excess_energy_eV_per_atom": 0.848, "excess_energy_per_nominal_surface_J_m2": 2.6, "moments_in_the_atoms'_spheres_muB": {"least": -0.15, "most": 0.43, "sum": 0.74}}, "RPBE": {"lengths_scaled_by": 1.0047, "ballistic_conductance_along": {"[100]": {"in_quanta_of_2e2_over_h": 5.35, "per_area_of_the_cross_section_per_fOhm_m2": 0.356, "the_bulk's_per_fOhm_m2": 0.0584, "over_the_bulk's": 6.1, "quanta_with_the_chemical_potential_shifted_by_eV": {"-0.2": 4.58, "-0.1": 5.08, "+0.1": 6.28, "+0.2": 6.6}, "percent_in_the_up_spin": 58, "conductivity_over_the_bulk's_if_all_states_had_one_lifetime": 3.04}}, "density_of_states_at_the_chemical_potential_per_eV_and_atom_of_the_conductor": 0.519, "the_bulk's_density_of_states": 0.0503, "work_function_eV": 4.06, "excess_energy_eV_per_atom": 0.699, "excess_energy_per_nominal_surface_J_m2": 2.09, "moments_in_the_atoms'_spheres_muB": {"least": -0.33, "most": 0.62, "sum": 0.85}, "another_state_of_the_spins": {"from": "larger starting moments", "the_cell's_energy_over_the_state_above_eV": 0.007, "moments_muB": {"least": -0.83, "most": 0.62, "sum": 0.14}}}, "PBEsol+SOC": {"no_result": "It's magnetic in PBEsol, and we added spin–orbit coupling only where there are no moments."}}, "agreement_on_the_conductance_per_area": {"[100]": {"range_across_methods_as_percent_of_their_mean": 12, "it_is": "above the bulk's in every method"}}, "inside_the_wire": {"about": "In r²SCAN. The shares of the conductance along [100] weigh each state by its projections on the atoms' spheres, which favour d orbitals.", "a_bond_joins_atoms_of_the_ideal_cut_within_A": 3.06, "percent_of_the_bulk's_bonds_lost": 18, "mean_change_in_a_bond's_length_percent": -1.2, "widest_distance_across_between_nuclei_A": 11.6, "percent_of_atoms_that_lost_a_bond": 50, "percent_of_the_conductance_on_those": 67}, "structure_in_r²SCAN": {"repeat_A": [[3.3501, 0.0, 0.0]], "currents'_directions": {"[100]": [1.0, 0.0, 0.0]}, "atoms_A": [["P", 1.675, 6.573, 10.877], ["Nb", 1.675, 4.887, 8.959], ["Nb", 0.0, 4.901, 11.847], ["P", 0.0, 6.541, 8.005], ["P", 1.675, 3.223, 10.91], ["Nb", 1.675, 8.22, 8.956], ["Nb", 0.0, 8.256, 11.837], ["P", 0.0, 3.17, 8.012], ["P", 1.675, 4.888, 13.749], ["Nb", 1.675, 6.564, 6.087], ["P", 1.675, 9.913, 10.874], ["Nb", 1.675, 1.627, 9.093], ["P", 1.675, 8.15, 13.787], ["Nb", 1.675, 3.417, 6.164], ["Nb", 0.0, 1.514, 11.819], ["P", 0.0, 9.919, 7.997], ["Nb", 0.0, 6.526, 14.555], ["P", 0.0, 4.869, 5.118], ["Nb", 0.0, 3.271, 14.573], ["P", 0.0, 8.261, 5.145], ["P", 1.675, 1.703, 13.76], ["Nb", 1.675, 9.726, 6.198], ["P", 1.675, -0.108, 10.704], ["Nb", 1.675, 11.386, 8.958]], "their_moments_muB": [0.0, -0.04, 0.05, 0.0, 0.01, 0.04, 0.04, 0.03, 0.01, -0.03, -0.01, -0.44, 0.03, -0.8, 0.04, -0.04, -0.53, 0.04, 0.03, -0.04, -0.01, 0.54, 0.0, 1.15]}, "notes_on_the_results": {"doubts": ["In RPBE the structure from r²SCAN's first relaxation is over 10 meV lower than this one, and has a conductance that differs by over a tenth. So any agreement between the methods rests on this structure.", "It has moments in r²SCAN, unlike the bulk in these runs. r²SCAN tends to overestimate a metal's moments, so they may be too large or spurious.", "The methods differ by over half on the largest moment, which is part of their spread.", "In r²SCAN two starts ended in different states of the spins, and this is the lowest that we found.", "In RPBE two starts ended in different states of the spins. "]}, "run_times": ["r²SCAN relaxation of a bulk crystal, in VASP, 2 runs (4 atoms): 45 to 303 s each on 16 vCPUs (AMD EPYC, Intel Xeon).", "r²SCAN bands of a bulk crystal, in VASP (4 atoms): 7,764 s on 32 vCPUs (AMD EPYC).", "PBEsol relaxation of a bulk crystal, in VASP, 2 runs (4 atoms): 20 to 93 s each on 16 vCPUs (AMD EPYC).", "PBEsol bands of a bulk crystal, in VASP (4 atoms): 2,304 s on 32 vCPUs (AMD EPYC).", "RPBE relaxation of a bulk crystal, in VASP, 2 runs (4 atoms): 23 to 115 s each on 16 vCPUs (AMD EPYC).", "RPBE bands of a bulk crystal, in VASP (4 atoms): 3,705 s on 32 vCPUs (AMD EPYC).", "PBEsol bands with spin–orbit coupling of a bulk crystal, in VASP (4 atoms): 16,345 s on 32 vCPUs (Intel Xeon).", "PBEsol relaxation of a wire, in VASP, 2 runs (24 atoms): 653 to 784 s each on 32 vCPUs (AMD EPYC).", "r²SCAN relaxation of a wire, in VASP, 2 runs (24 atoms): 863 to 1,216 s each on 32 vCPUs (AMD EPYC).", "r²SCAN single point of a wire, in VASP, 7 runs (24 atoms): 1,083 to 3,883 s each on 32 vCPUs (AMD EPYC, Intel Xeon).", "r²SCAN relaxation of a wire, in VASP, which ended unfinished (24 atoms): 2,244 s on 32 vCPUs (AMD EPYC).", "r²SCAN bands of a wire, in VASP (24 atoms): 2,806 s on 32 vCPUs (AMD EPYC).", "r²SCAN single point of a bulk crystal, in VASP (4 atoms): 280 s on 16 vCPUs (AMD EPYC).", "PBEsol bands of a wire, in VASP, 2 runs (24 atoms): 1,803 to 2,374 s each on 32 vCPUs (AMD EPYC).", "PBEsol single point of a wire, in VASP, 2 runs (24 atoms): 510 to 860 s each on 32 vCPUs (AMD EPYC).", "PBEsol single point of a bulk crystal, in VASP (4 atoms): 90 s on 16 vCPUs (AMD EPYC).", "RPBE bands of a wire, in VASP, 2 runs (24 atoms): 2,617 to 2,812 s each on 32 vCPUs (AMD EPYC, Intel Xeon).", "RPBE single point of a wire, in VASP, 2 runs (24 atoms): 376 to 524 s each on 32 vCPUs (AMD EPYC).", "RPBE single point of a bulk crystal, in VASP (4 atoms): 75 s on 16 vCPUs (Intel Xeon).", "r²SCAN relaxation and then bands of a wire, in VASP (24 atoms): 13,474 s on 32 vCPUs (AMD EPYC)."]}